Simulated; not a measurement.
{"formula": "RhPSe", "space_group": "P2_13", "property": "self-trapping of a carrier as a small polaron", "of": {"carrier": "hole"}, "method": {"name": "r²SCAN supercell at one k-point, searched from several distortions in PBEsol, with the carrier's self-interaction avoided by taking its energy from an orbital of the distorted, neutral cell and its forces from a run with a twentieth of it", "program": "VASP 6.6.1, with our DFT code for the permittivities", "known_error": "In 34 cases in oxides and halides, of which only three were free holes, it agreed with measurement on whether a carrier traps itself."}, "notes": ["A starting distortion around a single atom was calculated for Rh, Se and P. Much of the valence-band top lies on Rh.", "The remaining notes are on the crystal's structure and ground state.", "A real form can lie above another if it is made at high pressure or temperature. DFT can also misrank two forms, as r²SCAN puts rutile above anatase, and hcp Co above bcc.", "The gap in r²SCAN is typically 20 to 30% too narrow, by our tests."], "structure": {"cell": {"a": 5.826}, "sites": [["Rh", "4a", 0.0138, 0.0138, 0.0138], ["P", "4a", 0.6135, 0.6135, 0.6135], ["Se", "4a", 0.3847, 0.3847, 0.3847]], "relaxed_in": "r²SCAN", "starting_structure": "a calculated one from the Materials Project"}, "values": {"trapping_energy_eV": 0.0}, "ground_state": {"method": "r²SCAN", "program": "our DFT code", "energy_above_hull_meV_per_atom": 20, "magnetic_order": "none"}, "notes_on_the_results": {"notes": ["The supercell has 48 atoms, and its images lie 10.1 Å apart. In that cell, at one mean-value k-point, away from Γ, VASP relaxed four starting distortions with PBEsol, in which none bound the hole, and then the likeliest of them with r²SCAN. In r²SCAN, at that k-point, the undistorted cell's highest filled orbital is 49% on Rh, 30% on Se and 20% on P, counting only what lies within spheres about the atoms.", "No self-trapped hole was found. From the likeliest starting structure it spread too far to count as localised in both functionals, even when the forces that it exerts on the atoms were artificially increased. So the trapping energy is given as 0. A large polaron, wider than the cell, isn't ruled out.", "The remaining notes are on the crystal's structure and ground state.", "The crystal lies 20 meV per atom above another structure of this formula, one from Alexandria in space group Pca2_1."]}, "run_times": {"this_property": ["Our DFT code, r²SCAN single point (12 atoms, 54 k-points): 7 s on 4 vCPUs (AMD EPYC).", "Our DFT code, r²SCAN DFPT Γ-point phonons, permittivity and Born charges with their ground state (12 atoms, 5×5×5 k-mesh, further k-points of its own for the field's response): 39 s on 16 vCPUs (AMD EPYC)."]}}